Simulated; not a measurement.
{"formula": "Ca2Al3Si4", "space_group": "Cmc2_1", "property": "electric field gradients and quadrupole couplings", "method": {"name": "r²SCAN", "program": "dft", "known_error": "In our tests on 74 crystals, 83 quadrupole couplings of various elements lay typically 10% from the measured ones, and within 25% four times in five, though small ones can be far off."}, "notes": ["The gradients are for atoms at rest. Vzz is the tensor's principal value of largest size. A coupling is the size of eQVzz/h, for the isotope's tabulated quadrupole moment Q (Stone, IAEA, INDC(NDS)-0833, 2021). A site's number counts its element's sites in the structure's order."], "caution": "Some of these results are doubtful; see the notes after them.", "values": {"sites": {"Ca1": {"Vzz_1e21_V_per_m2": 0.55, "asymmetry": 0.71, "isotope": "43Ca", "quadrupole_coupling_size_MHz": 0.547, "highest_NQR_line_MHz": 0.111}, "Ca2": {"Vzz_1e21_V_per_m2": 0.42, "asymmetry": 0.92, "isotope": "43Ca", "quadrupole_coupling_size_MHz": 0.419, "highest_NQR_line_MHz": 0.082}, "Al1": {"Vzz_1e21_V_per_m2": -1.56, "asymmetry": 0.04, "Vzz_axis": "at 79° to its shortest bond (to Si)", "isotope": "27Al", "quadrupole_coupling_size_MHz": 5.51, "highest_NQR_line_MHz": 1.65}, "Al2": {"Vzz_1e21_V_per_m2": -0.32, "asymmetry": 0.01, "Vzz_axis": "at 56° to its shortest bond (to Si)", "isotope": "27Al", "quadrupole_coupling_size_MHz": 1.13, "highest_NQR_line_MHz": 0.34}, "Al3": {"Vzz_1e21_V_per_m2": -1.38, "asymmetry": 0.19, "Vzz_axis": "at 88° to its shortest bond (to Si)", "isotope": "27Al", "quadrupole_coupling_size_MHz": 4.89, "highest_NQR_line_MHz": 1.46}, "Si1": {"Vzz_1e21_V_per_m2": 2.27, "asymmetry": 0.85}, "Si2": {"Vzz_1e21_V_per_m2": 2.49, "asymmetry": 0.43}}}, "structure": {"cell": {"a": 5.743, "b": 14.795, "c": 7.904}, "sites": [["Ca", "4a", 0, 0.1385, 0], ["Ca", "4a", 0, 0.352, 0.1853], ["Al", "4a", 0, 0.0701, 0.592], ["Al", "4a", 0, 0.2556, 0.5592], ["Al", "4a", 0, 0.4462, 0.5367], ["Si", "8b", 0.2155, 0.3119, 0.8295], ["Si", "8b", 0.2327, 0.0244, 0.3104]], "relaxed_in": "r²SCAN", "starting_structure": "a calculated one from the Materials Cloud three-dimensional crystals database, as copied in the data set Massive Atomic Diversity"}, "ground_state": {"method": "r²SCAN", "program": "dft", "energy_above_hull_meV_per_atom": 194, "magnetic_order": "none"}, "notes_on_the_results": {"notes": ["By Löwdin's projections, Al1's p orbital along the axis of Vzz holds 0.78 electrons, and the two across it 0.63 each on average; Al2's p orbital along the axis of Vzz holds 0.73 electrons, and the two across it 0.74 each on average; Al3's p orbital along the axis of Vzz holds 0.79 electrons, and the two across it 0.64 each on average. These counts move charge from anions to cations, so they compare only between sites with like neighbours, and to about 0.03 electron. In our tests an imbalance of under 0.2 electron followed the gradient poorly.", "At Ca1, Ca2, Si1 and Si2, a coarser mesh of k-points may change the gradient by up to a quarter, or by 0.04 × 10²¹ V/m² where it is small.", "Where the asymmetry is near 1, Vzz's sign and axis say little."]}, "run_times": {"this_property": ["r²SCAN single point with electric field gradients, 2 runs (18 atoms): 9 s (300 k-points) and 23 s (600 k-points) on 16 vCPUs (AMD EPYC).", "r²SCAN single point (18 atoms, 300 k-points): 20 s on 16 vCPUs (AMD EPYC).", "Together these used 14 vCPU-minutes."]}}